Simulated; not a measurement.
{"material": "amorphous Ta₄₃Zr₂₈Y₂₄Hf₅ oxide", "family": "amorphous high-κ oxides", "design": {"base": "Ta", "second": "Hf", "second_percent": 5, "third": "Zr", "third_percent": 28, "fourth": "Y", "fourth_percent": 24, "nitrogen": 0}, "nominal_atomic_percent": {"Hf": 1.62, "O": 67.69, "Ta": 13.89, "Y": 7.75, "Zr": 9.05}, "method": "One cell of this glass, which learned potentials quenched from the melt and DFT then relaxed. One cell's values scatter about the glass's. Springs kept the hot anions from pairing. So fast a quench leaves more disorder than a real glass has, and the composition may really crystallise or unmix. VASP then calculated the cells in r²SCAN+rVV10 at one k-point, without spin. A cell counts as relaxed if no force is over 0.15 eV/Å. A learned potential proposes how the ions follow a strain or a field, and directions in which it slides are pinned. That can leave one cell's modulus a fifth too high. The moduli are Voigt's averages, an upper bound. Neighbours are counted within 1.32 times the cation's usual distance to its three nearest anions, and their means are over the cations. The mean bond length averages each kind of bond's median. The formation energy is from the elements' crystals and molecules, whose runs had their own cutoff and k-meshes, with no correction. The electrons' responses are plain r²SCAN's. The spectrum is of independent electrons on a finer mesh, with the empty bands raised by HSE06's shift. Tauc's line is fitted where α is 30,000 to 200,000 per cm, and no gap is given where it ends well below the cells' lowest transitions. The index is at 633 nm, from ε∞ in a finite field, with that spectrum's dispersion.", "check_against_measurements": {"summary": "Against measurements on dense films and bulk glasses of oxides and oxynitrides, this method's mean error, and its root-mean-square error in a change, were: density 1% low and 5% (45 cases); Young's modulus 18% low and 21% (29 cases); index 1% high and 3% (34 cases); dielectric constant κ 3% low and 37% (76 cases); Tauc gap 13% low and 23% (31 cases, and 1 with no value). Over amorphous materials of all sorts, they were 1% high and 2% for 50 bond lengths, and 1% high and 13% for 53 coordination numbers. No formation energy or thermal conductivity was compared.", "properties": {"density": {"bar": "met", "least_change_taken_as_resolved": "12%"}, "Young's modulus": {"bar": "missed, with an error in a change of 21% (23% among films), against a bar of 11% and 64% for predicting no change", "least_change_taken_as_resolved": "26%"}, "refractive index": {"bar": "missed, with an error in a change of 4.1% among films, against a bar of 3.5% and 19% for predicting no change", "least_change_taken_as_resolved": "7%"}, "dielectric constant κ": {"bar": "missed, with an error in a change of 37% (45% among films), against a bar of 15% and 90% for predicting no change", "least_change_taken_as_resolved": "57%"}, "Tauc gap": {"bar": "missed, with an error in a change of 23%, against a bar of 9% and 39% for predicting no change", "least_change_taken_as_resolved": "26%"}, "mean bond length": {"bar": "missed, with an error in a change of 2.7% among films, against a bar of 2% and 22% for predicting no change", "least_change_taken_as_resolved": "4%"}, "mean coordination number": {"bar": "missed, with an error in a change of 13% (15% among films), against a bar of 10% and 69% for predicting no change", "least_change_taken_as_resolved": "17%"}}}, "atoms_in_the_cell": {"Hf": 2, "O": 69, "Ta": 14, "Y": 8, "Zr": 9}, "density_g_per_cm3": 7.008, "youngs_modulus_gpa": 122.781, "mean_coordination": 6.515, "mean_bond_length_angstrom": 2.129, "formation_energy_ev_per_atom": -3.469, "static_dielectric_constant": 22.783, "refractive_index": 2.127, "tauc_gap_ev": 4.963, "bulk_modulus_gpa": 122.001, "shear_modulus_gpa": 46.08, "electronic_dielectric_constant": 4.364, "hse06_gap_between_levels_at_gamma_ev": 4.888, "failures": [], "structure_from_the_learned_potential": {"cubic_cell_side_angstrom": 10.969, "positions_angstrom": {"Hf": [[4.799, 7.732, 1.348], [6.369, 4.969, 1.267]], "O": [[6.921, 9.587, 6.24], [4.32, 4.593, 7.918], [3.21, 7.626, 2.498], [4.519, 5.768, 0.975], [7.429, 4.029, 5.515], [1.077, 9.183, 4.025], [10.407, 2.503, 7.628], [6.521, 2.117, 3.537], [7.798, 3.996, 7.958], [1.283, 4.925, 6.833], [1.343, 9.231, 6.905], [3.452, 8.041, 10.644], [5.18, 8.251, 4.407], [3.871, 3.286, 3.276], [2.803, 3.576, 0.953], [4.32, 9.181, 8.154], [10.541, 0.053, 5.172], [8.348, 4.338, 1.552], [5.586, 9.54, 2.006], [5.94, 3.232, 0.562], [2.613, 5.72, 9.692], [0.835, 4.476, 3.051], [10.932, 4.83, 9.133], [3.031, 3.206, 6.226], [7.81, 6.824, 5.208], [5.009, 0.9, 0.646], [7.336, 10.58, 3.756], [9.548, 5.004, 3.834], [6.691, 7.007, 1.868], [9.37, 6.403, 0.227], [9.813, 2.467, 2.708], [8.856, 1.989, 4.985], [5.726, 2.593, 9.021], [10.643, 3.702, 0.338], [8.605, 8.704, 1.582], [10.74, 6.996, 2.712], [6.36, 4.569, 3.272], [8.461, 8.624, 9.687], [8.135, 1.079, 7.229], [1.407, 1.567, 0.316], [4.444, 0.619, 3.2], [4.74, 5.086, 5.199], [6.956, 5.817, 10.396], [9.738, 4.744, 6.32], [1.718, 0.899, 6.843], [2.232, 2.929, 8.71], [10.949, 7.018, 5.743], [8.394, 2.292, 10.071], [6.191, 6.724, 7.388], [10.809, 0.013, 2.042], [9.547, 9.572, 6.905], [1.208, 5.834, 0.781], [2.236, 10.28, 9.477], [2.183, 5.733, 4.688], [10.428, 10.956, 10.232], [0.515, 3.086, 5.19], [8.852, 6.404, 8.06], [1.969, 1.258, 3.301], [0.694, 7.604, 9.045], [0.798, 8.73, 0.646], [3.715, 9.958, 5.793], [5.41, 2.372, 6.146], [3.954, 0.815, 8.186], [6.651, 0.023, 9.661], [5.916, 8.185, 10.551], [3.585, 6.985, 7.052], [9.374, 9.004, 4.268], [7.572, 1.002, 1.227], [2.777, 10.531, 1.267]], "Ta": [[1.711, 7.241, 10.54], [1.233, 10.629, 0.049], [0.272, 5.047, 4.85], [10.93, 8.982, 5.605], [5.286, 3.392, 4.444], [4.406, 2.617, 7.715], [3.236, 5.338, 6.327], [7.88, 7.638, 0.105], [1.277, 2.677, 7.044], [6.175, 0.381, 2.461], [6.613, 1.756, 10.529], [7.689, 5.76, 6.657], [2.842, 10.298, 7.425], [8.728, 2.862, 6.761]], "Y": [[8.766, 10.523, 8.831], [4.776, 6.446, 9.184], [4.651, 10.119, 10.139], [9.817, 1.637, 0.709], [2.805, 5.304, 2.516], [7.305, 8.282, 3.606], [3.298, 9.604, 3.568], [8.854, 4.566, 9.901]], "Zr": [[0.116, 1.381, 3.809], [8.428, 10.807, 5.542], [10.822, 6.234, 7.79], [3.156, 1.688, 1.776], [10.285, 5.261, 1.816], [5.308, 8.478, 6.35], [1.531, 3.95, 10.425], [10.502, 8.903, 2.433], [8.213, 3.473, 3.541]]}}, "structure_relaxed_by_dft": {"cubic_cell_side_angstrom": 10.94, "positions_angstrom": {"Hf": [[4.785, 7.721, 1.342], [6.348, 4.952, 1.263]], "O": [[6.908, 9.551, 6.213], [4.312, 4.588, 7.896], [3.177, 7.613, 2.471], [4.504, 5.761, 0.949], [7.392, 4.01, 5.502], [1.077, 9.163, 4.012], [10.375, 2.476, 7.622], [6.508, 2.108, 3.529], [7.758, 4.002, 7.936], [1.281, 4.903, 6.813], [1.335, 9.189, 6.905], [3.448, 8.034, 10.619], [5.153, 8.229, 4.387], [3.839, 3.284, 3.268], [2.82, 3.585, 0.939], [4.314, 9.158, 8.135], [10.519, 0.051, 5.155], [8.317, 4.301, 1.53], [5.562, 9.516, 2.015], [5.88, 3.212, 0.589], [2.614, 5.709, 9.668], [0.834, 4.434, 3.038], [10.928, 4.805, 9.093], [3.033, 3.203, 6.194], [7.783, 6.803, 5.19], [4.997, 0.9, 0.656], [7.338, 10.55, 3.731], [9.514, 4.989, 3.819], [6.677, 6.981, 1.863], [9.357, 6.378, 0.232], [9.803, 2.472, 2.699], [8.832, 1.989, 4.972], [5.709, 2.611, 8.999], [10.616, 3.69, 0.331], [8.584, 8.683, 1.581], [10.737, 6.963, 2.719], [6.335, 4.546, 3.257], [8.452, 8.59, 9.654], [8.103, 1.066, 7.21], [1.425, 1.583, 0.296], [4.439, 0.641, 3.207], [4.754, 5.079, 5.186], [6.947, 5.799, 10.369], [9.715, 4.712, 6.308], [1.732, 0.903, 6.812], [2.26, 2.924, 8.669], [10.922, 6.986, 5.723], [8.366, 2.303, 10.029], [6.175, 6.714, 7.385], [10.809, 0.008, 2.008], [9.53, 9.544, 6.892], [1.203, 5.803, 0.783], [2.197, 10.233, 9.444], [2.178, 5.719, 4.672], [10.39, 10.933, 10.205], [0.525, 3.077, 5.174], [8.838, 6.379, 8.043], [1.974, 1.24, 3.277], [0.679, 7.586, 9.042], [0.797, 8.704, 0.654], [3.699, 9.936, 5.774], [5.39, 2.345, 6.139], [3.95, 0.801, 8.221], [6.627, 0.026, 9.648], [5.912, 8.172, 10.532], [3.581, 6.975, 7.027], [9.347, 8.966, 4.265], [7.563, 1.02, 1.225], [2.789, 10.505, 1.247]], "Ta": [[1.707, 7.224, 10.532], [1.215, 10.611, 0.065], [0.264, 5.052, 4.828], [10.904, 8.961, 5.595], [5.254, 3.366, 4.445], [4.366, 2.606, 7.707], [3.231, 5.321, 6.307], [7.861, 7.615, 0.111], [1.254, 2.681, 7.02], [6.165, 0.389, 2.453], [6.587, 1.768, 10.496], [7.656, 5.741, 6.644], [2.827, 10.275, 7.415], [8.685, 2.846, 6.749]], "Y": [[8.736, 10.495, 8.805], [4.766, 6.426, 9.187], [4.619, 10.098, 10.115], [9.777, 1.64, 0.707], [2.794, 5.306, 2.502], [7.273, 8.254, 3.605], [3.29, 9.606, 3.545], [8.844, 4.558, 9.864]], "Zr": [[0.133, 1.397, 3.808], [8.402, 10.772, 5.512], [10.802, 6.229, 7.771], [3.167, 1.704, 1.758], [10.257, 5.223, 1.81], [5.278, 8.455, 6.338], [1.539, 3.934, 10.391], [10.486, 8.875, 2.436], [8.177, 3.461, 3.525]]}}, "run_times": ["melt and quench on the learned potential PET-MAD-S 1.6 (with VASP's single points, to correct its pressure), 6 runs (99 to 102 atoms): 7,761 to 8,433 s each on 4 vCPUs (AMD EPYC).", "r²SCAN+rVV10 relaxation in VASP, 6 runs (99 to 102 atoms): 374 to 1,901 s each on 16 vCPUs (AMD EPYC, Intel Xeon).", "r²SCAN response to a field in VASP, 4 runs (99 to 102 atoms): 1,719 to 2,940 s each on 16 vCPUs (AMD EPYC, Intel Xeon).", "r²SCAN+rVV10 force constants in VASP, 4 runs (99 to 102 atoms): 494 to 948 s each on 16 vCPUs (AMD EPYC, Intel Xeon).", "r²SCAN+rVV10 elastic constants in VASP, 6 runs (99 to 102 atoms): 840 to 1,404 s each on 16 vCPUs (AMD EPYC, Intel Xeon).", "HSE06 levels in VASP, 4 runs (99 to 102 atoms): 278 to 382 s each on 16 vCPUs (AMD EPYC, Intel Xeon).", "r²SCAN optical spectrum in VASP, 4 runs (99 to 102 atoms): 742 to 1,134 s each on 16 vCPUs (AMD EPYC, Intel Xeon)."]}